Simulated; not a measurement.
{"material": "amorphous SiO₂/largely crystalline HfO₂ with an oxide layer of 75% Na and 25% Mo", "family": "dipole layers between amorphous silica and largely crystalline hafnia", "design": {"dopant": "Na", "codopant": "Mo", "share": 25}, "added_cations_1e14_per_cm2": {"Mo": 1.81, "Na": 5.44}, "method": "Learned potentials made this structure. NEP89 quenched the two films, and PET-MAD relaxed them, and then, with every mass set to 25 u, melted the middle of the stack at 5000 K, held it at 3200 K for 4.5 ps, cooled it to 1400 K in 9 ps and then to 100 K, and relaxed it. r²SCAN at 500 eV (PAW, Γ point, dipole correction) then relaxed it for up to 12 steps, towards 0.12 eV/Å. Atoms tagged 0 stayed where the potentials put them, and those tagged 2 moved as one body. The undoped stacks' and crystalline oxides' values were calculated beforehand in the DFT code, with the same PAW files. A threshold shift is the vacuum step of a blank, which is the same stack with a layer of HfO₂, less this stack's.", "check_against_measurements": "This method missed its check: for six elements, differences between mean shifts were 0.32 V off, where 0.25 was allowed and predicting no change gives 0.44. That supports a large change's direction, and not its size. The other quantities are unchecked. No measured shift was compared for Mo. No measured shift was compared for Na.", "limits": "There is no silicon channel, gate metal or fixed charge, and the layer was put at the interface by hand. The potentials have no explicit long-range electrostatics. PET-MAD's energies favour large dipoles more than r²SCAN's do, so it probably exaggerates differences between layers. The slab's free faces can set its gap. The melt's height is fixed by an assumed volume for each oxide, which the added thickness mostly repeats.", "note": "This is one small glass. Its step scatters from glass to glass by 0.6 to 1.2 V, depending on the layer, so only the mean of many is a prediction. A state's shares are as the DFT code divides it among the atoms, and another division would give other shares.", "zero_of_the_shifts": "The blank only adds HfO₂ to HfO₂, which should shift nothing, yet its vacuum step lies 0.26 ± 0.05 V from that of the stack with no layer, for an unknown cause. So the zero of these shifts is unsure by about that much, and those from the blank were mostly more negative than the measured ones.", "threshold_shift_of_all_cells_V": {"mean": -1.388, "standard_error": 0.07, "cells": 127, "mean_from_the_stack_with_no_layer": -1.122}, "r2SCAN": {"vacuum_step_hafnia_less_silica_eV": -1.427, "slab_gap_eV": 2.745, "highest_filled_state_shares": {"Si": 0.05, "O": 0.93, "Hf": 0.0, "Na": 0.02, "Mo": 0.0}, "lowest_empty_state_shares": {"Si": 0.01, "O": 0.38, "Hf": 0.04, "Na": 0.0, "Mo": 0.56}, "threshold_shift_V": -0.178, "largest_force_left_eV_per_angstrom": 0.106, "dopants": {"Mo": {"effective_coordination_number": 4.11, "oxygen_bond_angstrom": 1.786, "share_of_its_oxygens_on_Si": 0.33, "share_of_its_oxygens_on_Hf": 0.33}, "Na": {"effective_coordination_number": 4.08, "oxygen_bond_angstrom": 2.399, "share_of_its_oxygens_on_Si": 0.41, "share_of_its_oxygens_on_Hf": 0.68}}, "Si_O_Si_bridges": 42, "oxygens_on_one_Si": 12, "O_O_bonds": 0}, "structure_from_the_learned_potentials": {"cell_angstrom": [10.5, 10.5, 29.0], "elements": "Si Si O O Si O O Si O Si Si Si O O O O Si Si O O O O Si O O O O O Si O Si O O O O O Si O Si O Si O O O O O O O O O Si O Si Si Si Si O Si O O O O O Si Si O O O O O O Si O Hf O Hf O O O O O O O O O Hf O Hf Hf O O O O O O Hf Hf O Hf Hf O O O O O O Hf Hf O Hf Hf Hf O O Hf O Hf O O Hf O Hf O O Hf Hf O Hf O O O O O O Hf O O O O Hf O Hf O O O Na O Na O O O O Mo Na Na O O Na O Mo Na", "tags": "01100001000110100010110101011010010101101011100000010111000111101101010122212111112121121221121211112112222111212221222222221211222111221122111111111111111111111", "positions_angstrom": [[4.136, 7.156, 6.368], [10.038, 3.517, 11.735], [7.168, 3.654, 10.966], [8.192, 3.64, 8.686], [0.783, 10.255, 6.02], [3.46, 0.611, 9.052], [5.888, 6.121, 8.587], [2.792, 6.428, 10.74], [10.328, 5.417, 7.965], [1.398, 2.364, 6.514], [1.23, 7.497, 5.939], [7.25, 9.959, 11.657], [10.229, 2.336, 10.641], [1.045, 3.868, 6.09], [2.478, 2.716, 10.009], [9.166, 0.664, 8.885], [3.33, 0.616, 7.445], [4.938, 7.411, 8.983], [5.624, 8.336, 14.938], [4.761, 0.127, 6.905], [6.415, 2.303, 12.999], [7.509, 8.745, 10.6], [5.347, 4.935, 7.564], [2.935, 0.757, 11.835], [4.253, 4.158, 8.474], [4.541, 5.033, 17.716], [7.31, 9.97, 7.121], [1.512, 6.43, 9.734], [9.118, 8.384, 13.341], [4.71, 5.647, 6.249], [8.109, 4.546, 10.041], [0.608, 2.029, 7.894], [0.932, 1.259, 5.384], [1.117, 0.395, 9.942], [3.703, 7.352, 7.927], [3.457, 4.941, 10.858], [5.804, 9.42, 7.189], [4.919, 2.667, 10.693], [8.43, 7.414, 10.61], [8.168, 1.87, 6.74], [0.028, 1.419, 9.324], [9.794, 10.191, 6.616], [8.972, 3.067, 12.868], [7.027, 0.902, 10.933], [0.762, 4.192, 12.537], [0.265, 6.257, 5.496], [1.03, 7.616, 7.568], [5.348, 8.243, 6.121], [2.071, 10.156, 7.038], [5.714, 8.797, 8.693], [7.937, 3.423, 7.113], [9.543, 4.717, 10.758], [8.584, 0.428, 7.363], [2.58, 1.081, 10.343], [3.807, 3.635, 9.966], [10.269, 4.971, 16.497], [6.418, 3.913, 6.936], [10.377, 4.962, 6.403], [2.784, 7.264, 5.511], [4.115, 7.357, 10.383], [0.185, 8.242, 13.79], [7.626, 6.095, 10.173], [7.184, 4.236, 14.647], [0.256, 6.779, 8.734], [6.347, 2.332, 11.379], [8.537, 9.79, 12.69], [2.973, 2.084, 6.815], [9.631, 7.597, 9.533], [0.846, 8.879, 5.169], [8.938, 7.241, 12.162], [8.918, 4.305, 6.158], [7.666, 2.966, 13.863], [3.597, 0.256, 23.767], [10.216, 7.254, 22.304], [6.083, 2.005, 22.004], [0.902, 6.321, 18.778], [6.08, 5.504, 22.011], [2.164, 4.704, 19.604], [3.247, 9.081, 13.829], [2.627, 1.864, 18.569], [7.583, 3.105, 19.228], [9.64, 5.772, 17.777], [0.831, 9.002, 22.011], [7.438, 7.989, 19.57], [0.829, 5.505, 22.017], [9.138, 1.87, 19.516], [7.568, 0.337, 19.466], [2.304, 2.005, 23.396], [3.148, 8.265, 17.221], [8.845, 3.753, 23.772], [8.806, 2.01, 21.808], [1.337, 4.872, 17.072], [2.793, 7.068, 18.892], [3.559, 2.011, 21.812], [5.0, 8.883, 17.863], [10.216, 3.754, 22.3], [2.093, 2.788, 20.107], [10.382, 6.043, 15.237], [5.968, 1.952, 19.531], [5.755, 8.959, 19.643], [6.081, 9.003, 22.008], [10.264, 7.398, 20.037], [10.168, 0.218, 20.183], [3.557, 9.002, 21.815], [3.594, 3.754, 23.77], [8.803, 5.503, 21.815], [2.302, 5.503, 23.4], [1.134, 5.909, 13.494], [3.429, 2.918, 15.826], [4.052, 5.52, 19.543], [2.302, 9.002, 23.399], [9.057, 9.071, 19.521], [8.845, 0.257, 23.762], [8.844, 7.254, 23.774], [7.551, 9.002, 23.396], [5.03, 7.168, 20.215], [10.219, 0.254, 22.295], [6.404, 3.753, 23.821], [3.554, 5.503, 21.814], [7.553, 2.005, 23.392], [3.594, 7.253, 23.768], [4.969, 0.255, 22.297], [6.406, 0.256, 23.821], [1.154, 3.752, 23.827], [3.163, 4.877, 16.218], [7.551, 5.503, 23.398], [8.18, 1.769, 14.946], [3.693, 1.308, 16.868], [1.156, 0.255, 23.822], [1.154, 7.256, 23.831], [6.403, 7.254, 23.824], [2.701, 10.1, 16.662], [5.0, 0.282, 20.219], [9.778, 1.461, 17.638], [4.966, 3.754, 22.296], [8.805, 9.0, 21.813], [9.01, 8.85, 17.545], [8.363, 8.041, 14.741], [0.831, 2.006, 22.008], [4.966, 7.252, 22.298], [3.418, 6.873, 15.94], [10.059, 8.256, 15.988], [9.546, 3.594, 16.208], [5.474, 1.721, 17.69], [2.571, 4.994, 14.292], [8.059, 5.687, 19.637], [4.773, 3.606, 20.162], [7.027, 3.436, 16.764], [5.866, 9.69, 12.471], [1.031, 7.765, 17.288], [0.802, 2.012, 15.046], [0.068, 3.244, 20.064], [4.85, 9.602, 14.048], [6.958, 9.438, 16.491], [2.606, 2.625, 13.475], [4.89, 0.498, 15.154], [9.998, 10.275, 15.553], [6.78, 6.361, 14.513], [2.17, 6.938, 12.137], [9.846, 1.566, 15.811], [1.664, 9.41, 12.308]]}, "structure_after_r2SCAN": {"cell_angstrom": [10.5, 10.5, 29.0], "elements": "Si Si O O Si O O Si O Si Si Si O O O O Si Si O O O O Si O O O O O Si O Si O O O O O Si O Si O Si O O O O O O O O O Si O Si Si Si Si O Si O O O O O Si Si O O O O O O Si O Hf O Hf O O O O O O O O O Hf O Hf Hf O O O O O O Hf Hf O Hf Hf O O O O O O Hf Hf O Hf Hf Hf O O Hf O Hf O O Hf O Hf O O Hf Hf O Hf O O O O O O Hf O O O O Hf O Hf O O O Na O Na O O O O Mo Na Na O O Na O Mo Na", "tags": "01100001000110100010110101011010010101101011100000010111000111101101010122212111112121121221121211112112222111212221222222221211222111221122111111111111111111111", "positions_angstrom": [[4.136, 7.156, 6.368], [10.066, 3.537, 11.693], [7.156, 3.747, 10.961], [8.192, 3.64, 8.686], [0.783, 10.255, 6.02], [3.46, 0.611, 9.052], [5.888, 6.121, 8.587], [2.812, 6.404, 10.705], [10.328, 5.417, 7.965], [1.398, 2.364, 6.514], [1.23, 7.497, 5.939], [7.334, 10.013, 11.606], [10.223, 2.352, 10.609], [1.045, 3.868, 6.09], [2.501, 2.711, 10.022], [9.166, 0.664, 8.885], [3.33, 0.616, 7.445], [4.938, 7.411, 8.983], [5.853, 8.417, 14.811], [4.761, 0.127, 6.905], [6.479, 2.338, 12.996], [7.611, 8.828, 10.529], [5.347, 4.935, 7.564], [2.969, 0.729, 11.821], [4.253, 4.158, 8.474], [4.875, 4.726, 17.598], [7.31, 9.97, 7.121], [1.534, 6.396, 9.706], [9.185, 8.383, 13.333], [4.71, 5.647, 6.249], [8.125, 4.588, 10.018], [0.608, 2.029, 7.894], [0.932, 1.259, 5.384], [1.117, 0.404, 9.95], [3.703, 7.352, 7.927], [3.484, 4.928, 10.858], [5.804, 9.42, 7.189], [4.956, 2.662, 10.694], [8.464, 7.459, 10.595], [8.168, 1.87, 6.74], [0.03, 1.415, 9.316], [9.794, 10.191, 6.616], [9.005, 3.12, 12.836], [7.143, 0.983, 10.926], [0.828, 4.168, 12.465], [0.265, 6.257, 5.496], [1.03, 7.616, 7.568], [5.348, 8.243, 6.121], [2.071, 10.156, 7.038], [5.714, 8.797, 8.693], [7.937, 3.423, 7.113], [9.563, 4.746, 10.733], [8.584, 0.428, 7.363], [2.588, 1.076, 10.341], [3.833, 3.623, 9.968], [10.538, 4.897, 16.419], [6.418, 3.913, 6.936], [10.377, 4.962, 6.403], [2.784, 7.264, 5.511], [4.131, 7.349, 10.382], [0.28, 8.238, 13.677], [7.675, 6.15, 10.106], [7.256, 4.207, 14.696], [0.256, 6.779, 8.734], [6.403, 2.385, 11.376], [8.558, 9.792, 12.707], [2.973, 2.084, 6.815], [9.694, 7.635, 9.556], [0.846, 8.879, 5.169], [8.905, 7.261, 12.159], [8.918, 4.305, 6.158], [7.741, 2.961, 13.872], [3.993, -0.037, 23.681], [10.613, 6.961, 22.218], [6.479, 1.712, 21.918], [1.296, 6.156, 18.647], [6.476, 5.211, 21.925], [2.508, 4.501, 19.47], [3.371, 8.986, 13.806], [2.937, 1.685, 18.482], [7.927, 2.858, 19.2], [9.975, 5.605, 17.768], [1.228, 8.709, 21.925], [7.83, 7.725, 19.481], [1.225, 5.212, 21.931], [9.511, 1.639, 19.427], [7.946, 0.115, 19.379], [2.7, 1.712, 23.31], [3.556, 8.064, 17.084], [9.241, 3.46, 23.686], [9.202, 1.717, 21.722], [1.634, 4.762, 16.916], [3.208, 6.842, 18.728], [3.955, 1.718, 21.726], [5.403, 8.614, 17.771], [10.612, 3.461, 22.215], [2.492, 2.584, 20.042], [10.595, 6.024, 15.2], [6.339, 1.648, 19.439], [6.127, 8.65, 19.557], [6.478, 8.71, 21.922], [10.677, 7.18, 19.959], [10.541, -0.027, 20.09], [3.953, 8.709, 21.729], [3.991, 3.461, 23.684], [9.199, 5.21, 21.729], [2.699, 5.21, 23.314], [1.251, 5.834, 13.438], [3.649, 2.778, 15.696], [4.409, 5.244, 19.415], [2.698, 8.71, 23.313], [9.442, 8.823, 19.459], [9.241, -0.036, 23.676], [9.24, 6.961, 23.688], [7.948, 8.71, 23.31], [5.417, 6.86, 20.121], [10.616, -0.038, 22.209], [6.8, 3.46, 23.735], [3.95, 5.21, 21.728], [7.95, 1.712, 23.306], [3.99, 6.96, 23.683], [5.366, -0.038, 22.211], [6.802, -0.037, 23.736], [1.55, 3.46, 23.742], [3.47, 4.722, 16.07], [7.948, 5.21, 23.313], [8.327, 1.745, 14.895], [3.992, 1.181, 16.758], [1.553, -0.038, 23.736], [1.55, 6.963, 23.745], [6.8, 6.962, 23.738], [3.104, 9.928, 16.593], [5.39, -0.018, 20.138], [10.104, 1.438, 17.514], [5.362, 3.461, 22.21], [9.202, 8.707, 21.727], [9.382, 8.72, 17.485], [8.561, 8.02, 14.788], [1.228, 1.713, 21.922], [5.362, 6.959, 22.212], [3.952, 6.673, 15.832], [10.382, 8.226, 15.894], [9.781, 3.562, 16.051], [5.782, 1.482, 17.599], [2.707, 4.937, 14.212], [8.432, 5.422, 19.578], [5.083, 3.314, 20.064], [7.11, 3.432, 16.795], [5.897, 9.725, 12.313], [1.411, 7.613, 17.13], [0.959, 1.968, 14.843], [0.452, 2.989, 20.014], [4.96, 9.598, 13.924], [7.286, 9.367, 16.386], [2.756, 2.538, 13.388], [5.035, 0.543, 14.949], [10.2, 10.25, 15.472], [6.861, 6.359, 14.657], [2.207, 6.928, 12.101], [10.039, 1.548, 15.682], [1.794, 9.336, 12.265]]}, "run_times": ["melt and quench of 2 cells with the learned potential PET-MAD, 64 runs (161 atoms): 1,928 to 7,036 s each on 4 vCPUs (AMD EPYC, Intel Xeon).", "r²SCAN relaxation, 127 runs (161 atoms): 103 to 718 s each on 16 vCPUs (AMD EPYC, Intel Xeon).", "HSE06 single point, 4 runs (161 atoms): 745 to 790 s each on 16 vCPUs (AMD EPYC, Intel Xeon)."]}